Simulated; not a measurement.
{"formula": "IrS2", "space_group": "Pnma", "property": "point defect", "of": {"defect": "S vacancy", "site": ["S", "4c", 0.4914, 0.25, 0.723]}, "method": {"name": "DD-RSH-CAM supercell at one k-point, with the atoms held where r²SCAN left them after a search in PBEsol, and corrected for its size", "program": "VASP 6.6.1, with our DFT code for the band gap and the permittivities, our DFT code for the step to the valence-band top, and pydefect 0.10.1 for the correction", "known_error": "Seven anion vacancies' levels were 0.2 eV from measured ones on average. Any check of this hybrid's levels against measurement, here or in the notes, used r²SCAN's step from the supercell's highest filled level to the valence-band top. None was repeated with the hybrid's own step, which is used here. That step is calculated in our DFT code, and is taken to be the same in VASP."}, "caution": "Some of these results are doubtful; see the notes after them.", "values": {"host_band_gap_eV": 0.97, "stable_charges": [0], "further_charges_may_be_stable": true, "transition_levels": []}, "structure": {"cell": {"a": 19.949, "b": 3.58, "c": 5.655}, "sites": [["Ir", "4c", 0.0773, 0.25, 0.0733], ["Ir", "4c", 0.3038, 0.25, 0.0588], ["S", "4c", 0.1237, 0.25, 0.4531], ["S", "4c", 0.2633, 0.25, 0.6792], ["S", "4c", 0.3591, 0.25, 0.4366], ["S", "4c", 0.4914, 0.25, 0.723]], "relaxed_in": "r²SCAN", "starting_structure": "a measured one from the Crystallography Open Database"}, "ground_state": {"method": "r²SCAN", "program": "our DFT code", "energy_above_hull_meV_per_atom": 0, "magnetic_order": "none"}, "notes_on_the_results": {"notes": ["Charges from +2 to −2 were calculated, in a supercell of 96 atoms whose images lie 9.1 Å apart. There, at one mean-value k-point, away from Γ, VASP relaxed 15 defect structures with PBEsol, and then, with r²SCAN, the best at each charge that the defect held. A relaxation stops, often at its first step in the second functional, once it is predicted to gain under 4 meV more in the first or 8 meV in the second, and that gain is counted. One that runs out of steps may have up to 50 meV left. The size correction (after Kumagai and Oba) uses a static permittivity of 14.5 to 18.8 by axis. Of three sites it is on the one that is lowest at a charge of 0, by 0.72 and 1.09 eV in PBEsol. Its other charges were started only there, and on another site its levels may differ. Of the four sites that S has, only three were calculated.", "VASP then ran DD-RSH-CAM on five of the defect's structures and on the perfect cell, with the atoms held. Those are the states that were stable in r²SCAN or might become so, and the hybrid hasn't tested any other charge. The valence-band top is the perfect cell's highest level, moved by DD-RSH-CAM's own step from its k-point to the true top, and the gap of 1.0 eV is DD-RSH-CAM's by our DFT code. These values leave out spin–orbit coupling, which hardly changes the ground state's gap. The step from the perfect cell's highest filled level to the valence-band top is 0.23 eV, by two DD-RSH-CAM runs in our DFT code on r²SCAN's structures: the perfect supercell at its one k-point, and the crystal's own cell on a k-mesh. Having only one k-point shifts that level, usually downwards through the exact exchange, and counting the step from it cancels that error. DD-RSH-CAM's share of exact exchange falls from 100% at short range to 7% at long range, which is the inverse of the crystal's electronic permittivity, and is half way between at 0.3 Å. Where a band edge is made of d levels whose shell isn't full, DD-RSH-CAM's gap can be far too wide: by 1 to 3 eV in the monoxides from MnO to NiO (Liu et al., 2020, J. Phys.: Condens. Matter 32, 015502). In our tests it is 0.7 eV too wide in TiO₂, whose shell is empty, and in LiCoO₂, whose cobalt has no moment, it is 6.5 eV where HSE06 gives 4.2.", "A charge of +1 isn't counted, since its last carriers may belong to the host, and stay near the defect only in so small a cell. But it may be a real state of the defect.", "As the Fermi level rises through the gap, the defect's charge seems to go from +1 to 0. (+1/0) isn't settled, and came out 0.19 eV above the valence-band top and 0.78 eV below the conduction-band bottom. No negative state was found to be stable in the gap (though the crossing (0/−1) lies only 0.11 eV inside the conduction band).", "Counting from the valence-band top, the study from r²SCAN's energies, in HSE06's gap of 1.1 eV, has no level in the gap.", "At a charge of 0, its 3 nearest Ir (at first 2.40 Å away) move by under 0.05 Å on average. At a charge of +1, with one unpaired electron and 45% of the atoms' spin on three Ir, its 3 nearest Ir (at first 2.40 Å away) move about 0.05 Å outwards.", "The remaining notes are on the crystal's structure and ground state.", "Only estimates put some other structures of this formula higher, so one may still be lower. They rest partly on stored DFT results in our DFT code's r²SCAN, and partly on a structure that a learned potential relaxed, and DFT didn't.", "At its size, the gap in r²SCAN is typically 20 to 40% too narrow, by our tests, and can be under half the real one."]}, "run_times": {"this_property": ["Our DFT code, r²SCAN DFPT permittivity and Born charges with their ground state (24 atoms, 96 k-points, further k-points of its own for the field's response): 1.8 min on 16 vCPUs (AMD EPYC).", "Our DFT code, RPA@r²SCAN dielectric matrix at one q-point with its ground state (24 atoms, 4 k-points, 1,685 empty bands, 150 eV screening cutoff): 1.7 min on 16 vCPUs (AMD EPYC).", "Our DFT code, DD-RSH-CAM single point, 2 runs (24 atoms, 42 k-points): 1.8 to 2.6 min each on 32 vCPUs (AMD EPYC).", "Our DFT code, DD-RSH-CAM's screened stand-in single point with band energies (24 atoms, 42 k-points, bands at 4 k-points): 3.9 min on 32 vCPUs (AMD EPYC).", "Our DFT code, r²SCAN single point (24 atoms, 24 k-points): 14 s on 4 vCPUs (AMD EPYC).", "Our DFT code, HSE06 single point with band energies (24 atoms, 42 k-points, bands at 4 k-points): 3.2 min on 32 vCPUs (AMD EPYC).", "Our DFT code, r²SCAN single point with band energies (24 atoms, 80 k-points, bands at 4 k-points): 9 s on 16 vCPUs (AMD EPYC).", "Our DFT code, r²SCAN DFPT Γ-point phonons, permittivity and Born charges with their ground state (24 atoms, 96 k-points, further k-points of its own for the field's response): 4.4 min on 16 vCPUs (AMD EPYC).", "pydefect, finite-size charge corrections, 18 runs: 2 to 4 s each on 4 vCPUs, summing to 44 s.", "Our DFT code, DD-RSH-CAM single point of the perfect supercell for the step to the valence-band top (96 atoms, 1 k-point): 66 s on 16 vCPUs (Intel Xeon).", "Our DFT code, DD-RSH-CAM single point with band edges for the step to the valence-band top (24 atoms, 70 k-points): 1.9 min on 16 vCPUs (Intel Xeon).", "Its runs, timed or not, include those on the perfect crystal, and the semilocal search for the defect's structures."]}}